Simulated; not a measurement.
{"subject": "Diffusion of one Ag adatom at a close-packed step of Rh(100)", "series": ["Adatoms at a close-packed step of Rh(100), in which the adatom changes", "Ag adatoms at a close-packed step of metals' fcc (100) faces, in which the substrate's metal changes"], "substrate": "The cell has Rh₈₀ and one adatom, in 10.69 × 12.25 Å at 84°, and is 23.4 Å high. It was cut from the fcc crystal (a = 3.780 Å in PBEsol), with close-packed rows along x, and its lowest 40 atoms are held. The slab is the vicinal (9 1 1) face, whose straight steps have no kinks and lie only four or five rows apart. The clean slab was relaxed in each semilocal method, also from one random shake, which found nothing lower by over 0.02 eV. No other reconstruction was tried, whatever the real face does.", "method": {"PBEsol": "Plane-wave PAW in the DFT code, with a cutoff of 420 eV (the middle of a smooth one), 3 × 3 k-points centred on Γ, Gaussian smearing of 0.15 eV extrapolated to zero, and a dipole correction. Sites and saddles were run without spin, unless a test of each found a lower magnetic state. Each site and saddle is converged to 0.03 eV/Å on DFT's own forces, and each saddle's DFT curvature along its path is negative or nearly zero, unless a doubt says otherwise. Forces had an SCF tolerance of 1e-6 eV an atom, which is looser than the default. Each energy had the default, and the program's search for lower electronic states. In a magnetic slab that search keeps the order of the slab's moments.", "r²SCAN+rVV10": "Converged in the same way at its own lattice constant (+0.2%), with a cutoff of 450 eV. Its points began at PBEsol's, and it had no search of its own for other sites or paths.", "RPBE": "Converged in the same way at its own lattice constant (+1.9%), with a cutoff of 420 eV. Its points began at PBEsol's, and it had no search of its own for other sites or paths.", "search": "The learned potential PET-MAD-S v1.6.0, corrected to this case's 21 PBEsol points, proposed the structures. From 23 unlike places it found 4 sites and traced 6 paths between sites, and 1 exchange with one surface atom, of which DFT followed the lowest if it came within about 0.6 eV of the hops. Every energy here is DFT's, but which sites a saddle joins, and the stability of each point in other directions, rest on that corrected potential. An exchange that DFT didn't follow can still end far below the adatom's lowest site.", "left_out": "The energies have no zero-point or thermal part, and no spin–orbit coupling. The cell is neutral, and the surface has no defects but those named."}, "known_errors": ["Against 5 measured barriers along steps, r²SCAN+rVV10's median error is 35% (0.27 eV), and against 10 measured Ehrlich–Schwoebel barriers it is 0.15 eV (120% of their mean size), with 0.68 eV the worst. PBEsol's are 39% and 136%, and RPBE's 30% and 98%. Always guessing the median measured value would err by 18% and 0.05 eV (44%), so both miss our marks. It was noticed afterwards that one measured descent probably counts from a trap at the step's brink. Counted so, r²SCAN+rVV10's median error falls to 0.10 eV (85%), which still misses. Real steps have kinks, at which descent can be easier. On flat faces, mostly of metals, r²SCAN+rVV10's barriers have a median error of 26% against 87 measurements, which misses our mark of 20%.", "Against 26 measured adsorption energies of metal atoms, nearly all on metals, r²SCAN+rVV10's median error is 26% (0.53 eV; always guessing the measured median gives 15%), and it binds too strongly in 21. That misses our mark of 10%.", "A harder search from other starts, begun on another potential, was made for 7 random cases of this sort (1 slower one had not ended, and may do worse). It changed none of 27 barriers by over 0.03 eV, and 1 more had a value in only one of the searches. Rearranged structures are only met by chance, and it met one over 0.1 eV below the usual search's lowest in none of those cases.", "In 4 random cases at steps, one more layer with a finer k-mesh and more vacuum changed barriers by a mean of 0.02 eV (4% of their mean size) and at most 0.05 eV, and adsorption energies by a mean of 0.01 eV (1% or less of their mean size) and at most 0.01 eV. It changed one case's Ehrlich–Schwoebel barriers by more, from +0.09 to -0.06 eV by a hop, and from -0.07 to -0.16 by exchange. Wider terraces weren't tried. "], "meanings": "An adsorption energy is from the clean slab and the free atom, and is negative where the atom binds. The terrace's hop runs along the step, between the first and second rows behind the edge's own. A barrier for descending counts from the lowest site at the brink, or from the terrace's if the brink has none. An Ehrlich–Schwoebel barrier is the descent's saddle less that of the terrace's hop. In an exchange the adatom takes the place of an atom of the edge, and pushes it out to the step's foot. Exchange on the terrace and along the foot isn't covered, though on some (100) faces it is the terrace's easier move.", "doubts": ["Some of these results are doubtful; see the notes after them."], "energies_eV": {"barrier for hopping on the terrace": {"PBEsol": 0.512, "r²SCAN+rVV10": 0.483, "RPBE": 0.365}, "barrier for hopping along the step's foot": {"PBEsol": 0.332, "r²SCAN+rVV10": 0.313, "RPBE": 0.232}, "barrier for descending by a hop": {"PBEsol": 0.76, "r²SCAN+rVV10": 0.776, "RPBE": 0.544}, "Ehrlich–Schwoebel barrier, by a hop": {"PBEsol": 0.271, "r²SCAN+rVV10": 0.346, "RPBE": 0.195}, "energy at the step's foot, from the terrace": {"PBEsol": -0.309, "r²SCAN+rVV10": -0.299, "RPBE": -0.189}, "adsorption energy at the step's foot": {"PBEsol": -3.45, "r²SCAN+rVV10": -3.523, "RPBE": -2.43}}, "agreement_between_methods": ["The barrier for hopping along the step's foot spans 0.100 eV among these 3 methods, or 34% of their mean size.", "The adsorption energy at the step's foot spans 1.093 eV among these 3 methods, or 35% of their mean size.", "They agree on the sign of each energy that more than one of them gives."], "rates_per_second": {"about": "At 25, 100, 250 and 400 °C, for crossing one copy of that saddle from the site that its barrier counts from, by transition-state theory with no tunnelling or recrossing. Every method takes PBEsol's prefactors, which treat the adatom alone, on a held slab, as a quantum harmonic oscillator. The prefactors haven't been checked against measurements, and an error of 0.1 eV in a barrier changes a rate 49-fold at 25 °C and 5.6-fold at 400 °C.", "hopping on the terrace": {"prefactor": "2.5e12, 2.5e12, 2.5e12, 2.5e12 (from vibrations of 2.4, 2.5 and 4.0 THz at the site, and 2.3 and 4.2 THz across the saddle)", "PBEsol": "5.5e3, 3.0e5, 2.9e7, 3.7e8", "r²SCAN+rVV10": "1.7e4, 7.5e5, 5.5e7, 6.0e8", "RPBE": "1.7e6, 2.9e7, 7.6e8, 4.6e9", "fastest_over_slowest": "3.1e2, 97, 26, 13"}, "hopping along the step's foot": {"prefactor": "2.8e12, 2.8e12, 2.8e12, 2.8e12 (from vibrations of 2.3, 3.1 and 3.9 THz at the site, and 2.4 and 4.2 THz across the saddle)", "PBEsol": "6.8e6, 9.1e7, 1.8e9, 9.0e9", "r²SCAN+rVV10": "1.4e7, 1.6e8, 2.7e9, 1.3e10", "RPBE": "3.3e8, 2.0e9, 1.6e10, 5.1e10", "fastest_over_slowest": "49, 22, 9.2, 5.6"}, "descending by a hop": {"prefactor": "2.6e12, 2.6e12, 2.6e12, 2.6e12 (from vibrations of 2.4, 2.4 and 4.0 THz at the site, and 2.2 and 4.1 THz across the saddle)", "PBEsol": "3.7e-1, 1.4e2, 1.2e5, 5.2e6", "r²SCAN+rVV10": "2.0e-1, 8.5e1, 8.6e4, 4.0e6", "RPBE": "1.6e3, 1.2e5, 1.5e7, 2.2e8", "fastest_over_slowest": "8.3e3, 1.4e3, 1.7e2, 55"}}, "sites_and_saddles_in_PBEsol": {"terrace site": {"nearest_neighbours_A": "1 Rh at 2.71, 3 Rh at 2.72", "distance_beyond_the_edge's_row_A": -3.95, "height_over_the_edge's_row_A": 1.99, "most_displaced_atom_of_the_slab": "Rh, by 0.04 Å", "adatom's_Bader_charge_e": 0.07, "adatom's_Hirshfeld_moment_muB": 0.0, "change_in_the_work_function_eV": -0.26, "atoms_around_the_adatom_A": "Ag 0.00 0.00 0.00; Rh -1.36 -1.06 -2.10; Rh 1.36 -1.06 -2.10; Rh -1.36 1.62 -1.70; Rh 1.36 1.62 -1.70; Rh 0.00 0.53 -3.69"}, "saddle on the terrace": {"energy_over_the_terrace_site_eV": 0.512, "nearest_neighbours_A": "2 Rh at 2.61", "distance_beyond_the_edge's_row_A": -3.95, "height_over_the_edge's_row_A": 2.26, "most_displaced_atom_of_the_slab": "Rh, by 0.05 Å", "adatom's_Bader_charge_e": 0.1, "adatom's_Hirshfeld_moment_muB": 0.0, "change_in_the_work_function_eV": -0.35, "adatom's_rough_share_of_the_motion_along_the_path": 0.98, "atoms_around_the_adatom_A": "Ag 0.00 0.00 0.00; Rh 0.00 -1.03 -2.40; Rh 0.00 1.68 -2.00; Rh 2.67 -0.99 -2.35; Rh -2.67 -0.99 -2.35; Rh 2.67 1.64 -1.97; Rh -2.67 1.64 -1.97"}, "site at the brink": {"energy_over_the_terrace_site_eV": 0.023, "nearest_neighbours_A": "2 Rh at 2.72, 2 Rh at 2.73", "distance_beyond_the_edge's_row_A": -1.28, "height_over_the_edge's_row_A": 1.96, "most_displaced_atom_of_the_slab": "Rh, by 0.04 Å", "adatom's_Bader_charge_e": 0.05, "adatom's_Hirshfeld_moment_muB": 0.0, "change_in_the_work_function_eV": -0.27, "atoms_around_the_adatom_A": "Ag 0.00 0.00 0.00; Rh -1.36 -1.06 -2.10; Rh 1.36 -1.06 -2.10; Rh -1.35 1.60 -1.74; Rh 1.36 1.60 -1.74; Rh 0.00 0.55 -3.69"}, "saddle of the descent by a hop": {"energy_over_the_terrace_site_eV": 0.783, "nearest_neighbours_A": "2 Rh at 2.62", "distance_beyond_the_edge's_row_A": 0.94, "height_over_the_edge's_row_A": 2.03, "most_displaced_atom_of_the_slab": "Rh, by 0.03 Å", "adatom's_Bader_charge_e": 0.08, "adatom's_Hirshfeld_moment_muB": 0.0, "change_in_the_work_function_eV": -0.35, "adatom's_rough_share_of_the_motion_along_the_path": 1.0, "atoms_around_the_adatom_A": "Ag 0.00 0.00 0.00; Rh -1.36 -0.59 -2.15; Rh 1.36 -0.59 -2.15; Rh 0.00 1.06 -3.60; Rh 1.34 -3.22 -2.51; Rh -1.34 -3.22 -2.51"}, "site at the step's foot": {"energy_over_the_terrace_site_eV": -0.309, "nearest_neighbours_A": "2 Rh at 2.73, 1 Rh at 2.75, 1 Rh at 2.76, 1 Rh at 2.77", "distance_beyond_the_edge's_row_A": 2.74, "height_over_the_edge's_row_A": 0.21, "most_displaced_atom_of_the_slab": "Rh, by 0.04 Å", "adatom's_Bader_charge_e": 0.08, "adatom's_Hirshfeld_moment_muB": 0.0, "change_in_the_work_function_eV": -0.13, "atoms_around_the_adatom_A": "Ag 0.00 0.00 0.00; Rh -1.36 -1.04 -2.12; Rh 1.36 -1.04 -2.12; Rh 1.35 1.61 -1.78; Rh -1.35 1.61 -1.78; Rh 0.00 -2.70 -0.61; Rh 0.00 0.56 -3.78; Rh -2.67 -2.68 -0.62; Rh 2.67 -2.68 -0.62"}, "saddle along the step's foot": {"energy_over_the_terrace_site_eV": 0.022, "nearest_neighbours_A": "1 Rh at 2.59, 1 Rh at 2.76, 1 Rh at 2.87, 1 Rh at 2.88", "distance_beyond_the_edge's_row_A": 2.53, "height_over_the_edge's_row_A": 0.51, "most_displaced_atom_of_the_slab": "Rh, by 0.11 Å", "adatom's_Bader_charge_e": 0.1, "adatom's_Hirshfeld_moment_muB": 0.0, "change_in_the_work_function_eV": -0.17, "adatom's_rough_share_of_the_motion_along_the_path": 0.99, "atoms_around_the_adatom_A": "Ag 0.00 0.00 0.00; Rh 0.01 -0.80 -2.47; Rh 0.01 1.86 -2.04; Rh -1.32 -2.40 -0.88; Rh 1.34 -2.40 -0.88; Rh -2.67 -0.76 -2.36; Rh 2.69 -0.76 -2.36; Rh -2.66 1.85 -2.04; Rh 2.68 1.85 -2.04"}}, "clean_surface": {"work_function_eV": {"PBEsol": 5.1, "r²SCAN+rVV10": 5.05, "RPBE": 4.79}, "largest_Hirshfeld_moment_of_an_atom_muB": {"PBEsol": 0.0, "r²SCAN+rVV10": 0.63, "RPBE": 0.0}}, "free_atom": {"moment_muB": {"PBEsol": 1.0, "r²SCAN+rVV10": 1.0, "RPBE": 1.0}}, "notes_on_the_results": {"doubts": ["For the terrace site, saddle on the terrace, site at the brink, saddle of the descent by a hop, site at the step's foot, saddle along the step's foot and clean slab, the program warned in r²SCAN+rVV10 that it couldn't confirm the electronic state as the lowest.", "The clean slab is magnetic in r²SCAN+rVV10 (up to 0.63 μB on an atom), but not in PBEsol and RPBE. That magnetism may be an error of the functional, which its values then carry."]}, "run_times": ["r²SCAN+rVV10 relaxation of a bulk metal in the DFT code (1 atoms): 9 s on 8 vCPUs (AMD EPYC).", "r²SCAN+rVV10 relaxation of a clean slab (80 atoms): 2,379 s on 16 vCPUs (AMD EPYC).", "PBEsol relaxation of a bulk metal in the DFT code (1 atoms): 8 s on 8 vCPUs (AMD EPYC).", "PBEsol relaxation of a clean slab, 2 runs (80 atoms): 96 to 329 s each on 16 vCPUs (AMD EPYC).", "search for sites and paths on the learned potential PET-MAD-S v1.6.0 (81 atoms): 260 s on 8 vCPUs (Intel Xeon).", "PBEsol single points that steer the search in the DFT code, 3 runs (81 atoms): 11 to 20 s each on one H100.", "search for sites and paths on the learned potential PET-MAD-S v1.6.0, corrected to the DFT points so far, 2 runs (81 atoms): 361 to 474 s each on 8 vCPUs (AMD EPYC, Intel Xeon).", "PBEsol points that settle a minimum, and its search for lower states, in the DFT code, 3 runs (81 atoms): 30 to 41 s each on one H100.", "PBEsol points that settle a saddle, and its search for lower states, in the DFT code, 3 runs (81 atoms): 32 to 36 s each on one H100.", "PBEsol single point of a clean slab, with the search for lower states, in the DFT code (80 atoms): 294 s on 16 vCPUs (AMD EPYC).", "PBEsol states of a free atom in the DFT code (1 atoms): 9 s on 8 vCPUs (AMD EPYC).", "PBEsol single points for the adatom's vibrations in the DFT code, 6 runs (81 atoms): 22 to 30 s each on one H100.", "r²SCAN+rVV10 single point of a clean slab, with the search for lower states, in the DFT code (80 atoms): 3,438 s on 16 vCPUs (AMD EPYC).", "r²SCAN+rVV10 states of a free atom in the DFT code (1 atoms): 28 s on 8 vCPUs (AMD EPYC).", "r²SCAN+rVV10 points that settle a minimum, and its search for lower states, in the DFT code, 3 runs (81 atoms): 137 to 256 s each on one H100.", "r²SCAN+rVV10 points that settle a saddle, and its search for lower states, in the DFT code, 3 runs (81 atoms): 133 to 201 s each on one H100.", "RPBE relaxation of a bulk metal in the DFT code (1 atoms): 8 s on 8 vCPUs (AMD EPYC).", "RPBE relaxation of a clean slab, 2 runs (80 atoms): 199 to 441 s each on 16 vCPUs (AMD EPYC).", "RPBE single point of a clean slab, with the search for lower states, in the DFT code (80 atoms): 369 s on 16 vCPUs (AMD EPYC).", "RPBE states of a free atom in the DFT code (1 atoms): 10 s on 8 vCPUs (AMD EPYC).", "RPBE points that settle a minimum, and its search for lower states, in the DFT code, 3 runs (81 atoms): 38 to 50 s each on one H100.", "RPBE points that settle a saddle, and its search for lower states, in the DFT code, 3 runs (81 atoms): 36 to 48 s each on one H100."]}